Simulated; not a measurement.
{"formula": "LaYGe", "space_group": "I4/mmm", "property": "a calculation that gave no result", "of": {"calculation": "magnetocrystalline anisotropy", "settings": {"functional": "r2SCAN", "self-consistent": false}}, "method": {"name": "magnetocrystalline anisotropy, for the crystal as relaxed in r²SCAN", "program": "dft"}, "notes": ["The remaining notes are on the crystal's structure and ground state.", "r²SCAN can give a metal moments that are too large, or that the real one lacks, and can choose the wrong order."], "structure": {"cell": {"a": 4.541, "c": 16.719}, "sites": [["La", "4e", 0, 0, 0.181], ["Y", "4c", 0, 0.5, 0], ["Ge", "4e", 0, 0, 0.3748]], "relaxed_in": "r²SCAN", "starting_structure": "a calculated one from the Alexandria database"}, "ground_state": {"method": "r²SCAN", "program": "dft", "energy_above_hull_meV_per_atom": 36, "magnetic_order": "ferromagnetic"}, "notes_on_the_results": {"notes": ["The anisotropy is not settled, since the spins' response to spin–orbit coupling could not be solved."]}, "run_times": {"this_calculation": ["r²SCAN single point with force-theorem magnetic anisotropy, stopped by an error (6 atoms, 243 k-points, spin-polarised): 21 s on 16 vCPUs (AMD EPYC)."]}}